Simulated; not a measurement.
{"material": "amorphous Zr₄₀Bi₃₄Te₂₆ oxide", "nominal_atomic_percent": {"Bi": 12.01, "O": 64.66, "Te": 9.19, "Zr": 14.13}, "how_its_cells_were_made": "The learned potential PET-MAD-S 1.6 cooled 6 melts of about 100 atoms (starting temperature 4000 to 4300 K) at 88 to 94 K/ps, with its pressure corrected to DFT's, to 45% of their starting temperature, and then to 300 K in a few ps. VASP, in r²SCAN+rVV10 without spin, then relaxed each glass's atoms and volume at 0 K. Springs kept the hot anions from pairing. So fast a quench leaves more disorder than a real glass has, and the composition may really crystallise or unmix.", "cell": "Number 5 of 6. One cell's values scatter about the glass's.", "atoms_in_the_cell": {"Bi": 12, "O": 64, "Te": 9, "Zr": 14}, "structure": {"method": "A learned potential's quench, last relaxed in r²SCAN+rVV10 by our DFT code.", "cubic_cell_side_angstrom": 11.689, "positions_angstrom": {"Bi": [[4.57, 1.26, 1.38], [1.18, 0.53, 10.94], [3.37, 4.89, 1.49], [7.52, 7.32, 7.29], [8.86, 2.72, 1.56], [1.5, 8.47, 10.15], [4.66, 6.57, 9.85], [9.53, 9.31, 9.46], [2.2, 10.42, 3.9], [8.47, 9.35, 4.35], [11.52, 3.42, 5.66], [3.85, 2.0, 9.4]], "O": [[8.59, 9.21, 0.13], [0.56, 7.59, 0.15], [3.7, 2.47, 2.98], [11.69, 5.75, 4.95], [6.39, 2.56, 9.82], [6.45, 0.32, 2.14], [3.59, 4.26, 9.18], [5.37, 11.07, 8.77], [8.15, 3.75, 11.49], [6.71, 0.92, 7.25], [3.31, 0.24, 10.92], [4.63, 6.68, 7.48], [3.14, 7.22, 5.37], [0.84, 10.84, 2.33], [10.7, 10.69, 8.0], [3.61, 0.74, 6.93], [3.88, 10.58, 2.33], [9.02, 4.41, 8.86], [7.35, 9.66, 2.38], [1.68, 4.68, 11.52], [8.91, 7.06, 9.2], [10.97, 5.65, 10.27], [2.41, 4.75, 4.61], [7.19, 6.56, 11.29], [8.81, 1.71, 8.6], [5.55, 9.19, 0.4], [7.1, 7.72, 5.04], [1.84, 0.76, 4.82], [10.06, 7.9, 5.19], [1.48, 5.39, 2.16], [8.26, 10.95, 9.96], [9.35, 3.05, 6.18], [2.97, 9.27, 11.52], [4.29, 2.84, 11.37], [1.8, 2.5, 9.85], [8.51, 9.17, 7.51], [11.41, 1.28, 6.77], [4.7, 0.33, 4.64], [1.89, 8.41, 2.25], [11.33, 6.78, 2.7], [0.88, 8.44, 4.67], [1.48, 11.6, 9.01], [6.08, 0.06, 11.16], [2.0, 2.87, 6.43], [11.49, 7.73, 7.81], [1.49, 10.19, 6.54], [10.53, 10.69, 5.39], [3.68, 6.6, 2.88], [0.36, 10.12, 11.46], [2.47, 6.52, 9.61], [6.69, 10.57, 5.14], [4.36, 8.62, 9.36], [11.62, 4.47, 7.4], [8.94, 7.69, 2.95], [10.63, 3.85, 1.09], [3.93, 6.67, 0.3], [6.35, 6.67, 2.37], [4.6, 9.36, 6.44], [8.93, 0.8, 0.73], [6.3, 2.8, 1.26], [9.53, 6.41, 0.73], [4.94, 8.64, 3.48], [9.08, 6.02, 6.69], [4.48, 3.54, 5.92]], "Te": [[6.12, 3.71, 11.32], [5.49, 6.9, 4.02], [1.72, 4.54, 9.64], [8.18, 3.23, 7.63], [9.86, 0.15, 6.77], [3.0, 4.58, 6.38], [10.01, 6.38, 4.04], [0.21, 9.19, 1.48], [3.42, 8.07, 7.06]], "Zr": [[5.36, 11.31, 6.61], [7.01, 0.6, 9.25], [5.7, 10.63, 3.37], [4.62, 10.24, 10.58], [7.84, 7.68, 1.19], [3.92, 8.38, 1.46], [11.55, 5.6, 0.79], [1.62, 0.36, 7.06], [7.63, 10.98, 0.61], [3.48, 1.92, 4.86], [8.87, 5.61, 10.71], [1.62, 6.66, 3.85], [11.52, 9.01, 6.24], [10.51, 5.96, 8.11]]}}, "density": {"method": "The volume that VASP's r²SCAN+rVV10 gave after the learned potential's quench.", "known_error": "It was 4% from the measured density (root mean square) in 45 oxide glasses and dense films.", "g_per_cm3": 6.19}, "thermal_conductivity": {"method": "Calculated by the harmonic theory of Allen and Feldman, in r²SCAN+rVV10 without spin, by our plane-wave PAW DFT code. That relaxed the cell's atoms again at its volume, to 0.003 eV/Å, and found its force constants by perturbation theory, at 500 eV and Γ. They were interpolated to 4×4×4 wavevectors, with the long-ranged forces of the Born charges. A mode's diffusivity sums its couplings to the others by the heat flux, and we gave that sum's delta function a Gaussian's standard deviation of 0.98 meV, which is four spacings of the lower half of the modes. The modes have Bose–Einstein statistics, and the structure is frozen at every temperature. Anharmonicity, the long free paths of sound waves, any electrons' heat and a film's interfaces are left out.", "known_error": "It usually reads low, and it failed its check on films. For about 55 bulk oxide glasses at room temperature, it gave a median 0.8 of the measured value, and 0.65 to 1.1 for eight in ten. About a quarter of those were measured as diffusivities, which we multiplied by our own heat capacities. For 19 oxide and nitride films the median was 0.8 too, but that range was 0.5 to 1.6, and it predicted the changes between one laboratory's films no better than assuming none. In–Zn and In–Ga–Zn oxides read 0.45 to 0.75, and no oxide of Hf or Zr could be checked. Other temperatures are nearly unchecked, and the cold values can be much lower still, as Si₃N₄'s was at 100 K.", "at_300_k_w_per_m_k": 0.567, "along_x_y_and_z_at_300_k_w_per_m_k": [0.487, 0.596, 0.619], "by_temperature_w_per_m_k": {"100 K": 0.289, "150 K": 0.395, "200 K": 0.473, "250 K": 0.529, "300 K": 0.567, "400 K": 0.615, "500 K": 0.641, "600 K": 0.657}}, "dielectric_response": {"method": "Perturbation theory in r²SCAN+rVV10 by our DFT code, on a shifted 2×2×2 mesh, with the ions' part from the harmonic modes at Γ. One soft mode can dominate that part in a cell.", "known_error": "These weren't themselves checked against measurements. In 356 oxide cells both constants were a median 2% above those of a method in VASP, whose static constant erred by about 25% against measured oxides. That one was 1.6 to 1.8 times too high for five of nine films with much La or Zr, and only 0.4 to 0.6 of the four highest measured constants, those of Nb₂O₅, SrTa₂O₆, LaLuO₃ and a bismuth borate.", "electronic_dielectric_constant": 4.47, "static_dielectric_constant": 21.5, "mean_born_charges_e": {"Bi": 4.0, "O": -2.42, "Te": 3.95, "Zr": 5.1}}, "run_times": ["r²SCAN+rVV10 relaxation, perturbation theory with a field and Allen–Feldman sums in our DFT code (99 atoms): 728 s on 16 vCPUs (AMD EPYC)."]}